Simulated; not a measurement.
{"film": "hydrogenated amorphous silicon nitride (SiN:H) with 20% H", "guest": "Zr", "charge": "0", "method": "Plane-wave PAW DFT in our DFT code, at Γ, in fixed periodic cells with one added atom of the guest. Many starts were proposed by a learned potential, and r²SCAN found every structure here, with a cutoff of 330 eV, coarse grids and a held total spin. Energies are single points at those structures, with a free spin and the program's search for lower electronic states, in r²SCAN, r²SCAN+rVV10 and PBEsol at 570 eV, and in HSE06 and DD-PBE0 at 510 eV. (The cutoffs are smooth, and the program's warnings quote their upper ends, 10% higher.) Another method may prefer another site, spin or path than r²SCAN's. DD-PBE0 is PBE0 with 1/ε∞ of exact exchange, here 0.28. A full shell with a wide gap was tested for a magnetic state only in r²SCAN. There is no spin–orbit coupling, and no thermal or zero-point term. A cell's highest filled and lowest empty Kohn–Sham levels are given where they lie at the guest, shifted for its images, which can put them outside the gap.", "cells": "The film is modelled by 5 periodic cells, with no surface, which were chosen from 12 for a low energy and a wide gap. Each was built from chosen groups, with no dangling bond, by Wooten, Winer and Weaire's bond switching on our own rough springs, at a chosen 2.5 g/cm³, so its chemistry is assumed, and a deposited film has more defects. The learned potential PET-MAD-S 1.6 then relaxed each, with or without a brief anneal, and kept whichever of 40 or more local disturbances lowered it, and r²SCAN+rVV10 relaxed it to zero stress. This record uses 4 of them. Once relaxed, the fourth has one twofold N.", "check_against_measurements": "This film and charge haven't been checked. In the method's main check, which it missed, singly charged ions' barriers in SiO₂ and As₂Se₃ were about a quarter too low. Six looser comparisons were from 56% too low to 31% too high, and four disputed or doubtful measurements were missed by factors of 2 to 9.", "known_errors": "Cells' barriers scatter by a median 21% of their mean. A missed chain leaves a barrier too high, and a missed site too low. Searched twice as hard from another seed, 11 barriers under 2.8 eV moved by a mean of 7% (37% at worst). Higher ones are usually too high: 11 moved by a mean of 12% (39% at worst), mostly downwards. The RPA, at r²SCAN's structures, differed from 113 full shells' barriers by a mean of 4%, and VASP's r²SCAN from 14 barriers by 1%. In cells four times as large, 9 barriers at charge +1 moved by a mean of 1.4%, and 3 other saddles weren't found again. Real films have rarer and deeper traps, and other defects, than a few small cells do.", "film_alone": {"atoms_in_a_cell": {"Si": 44, "N": 62, "H": 26}, "density_g_per_cm3": 2.55, "r²SCAN_permittivity_at_Γ_as_a_median_of_three_cells": {"static": 6.71, "optical": 3.53}, "gap_at_Γ_eV": {"r²SCAN": 4.3, "r²SCAN+rVV10": 4.19, "PBEsol": 3.71, "HSE06": 5.17, "DD-PBE0": 6.19}, "flaws_summed_over_these_cells": {"N with 4 bonds": 1, "N with 2 bonds": 1}}, "definitions": "A cell's barrier is the highest top on the lowest chain of hops found that takes the guest from its lowest site to a site at least 10 Å away, and counts from the lowest site. The search, in r²SCAN, pulled the guest from the low sites in many directions, ran elastic bands between some of them, converged the saddles that mattered, and relaxed to both sides of each. The other methods were run only at the first site and r²SCAN's one or two highest tops, so they can miss their own highest. It's that atom's own barrier, with no field and no other defect. The charge is the whole cell's, and the barrier has no correction for its images. The film's strain energy is that of its atoms as they stand, with the guest taken away, over the untouched film. Its lasting change compares the last site with the first, each emptied and relaxed. Two of the film's atoms count as bonded up to 0.33 Å over their covalent radii's sum, unless both are Si, Ge, B or P and they share two or more N, O or C neighbours. A bond is listed as broken or made only if their distance also changes by over 0.5 Å, and a metal's contacts with metals, Si or Ge aren't listed.", "this_charge's_mean_energy_over_the_stablest_at_mid-gap_eV": {"r²SCAN": 0.0, "HSE06": 0.0}, "mean_barrier_eV": {"r²SCAN": 5.21, "r²SCAN+rVV10": 5.19, "PBEsol": 4.75, "HSE06": 5.2, "DD-PBE0": 5.25}, "methods_spread_percent_of_r²SCAN's": 10, "methods_agree_on_the_cells'_order": true, "rates": {"about": "log₁₀ of the rate a second of such a move, from each method's mean barrier, with an assumed prefactor of 10¹³ a second, no field, and the film and the charge unchanged. An error of 0.2 eV is 1.5 powers of ten at 400 °C.", "100 °C": {"r²SCAN": -57.4, "r²SCAN+rVV10": -57.1, "PBEsol": -51.2, "HSE06": -57.2, "DD-PBE0": -57.9, "r²SCAN's_slowest_and_fastest_cells": [-78.7, -48.1]}, "400 °C": {"r²SCAN": -26.0, "r²SCAN+rVV10": -25.9, "PBEsol": -22.6, "HSE06": -25.9, "DD-PBE0": -26.3, "r²SCAN's_slowest_and_fastest_cells": [-37.8, -20.9]}}, "by_cell": {"cell 1": {"search": "9 paths that a learned potential proposed, 711 pulls (286 of them drawing together atoms of the film that had lost a bond) and 21 bands met 375 sites and 73 converged saddles, in 29,370 force calls, of which the last 7,355 gained little or nothing.", "barrier_eV": {"r²SCAN": 4.58, "r²SCAN+rVV10": 4.6, "PBEsol": 4.1, "HSE06": 4.58, "DD-PBE0": 4.64}, "r²SCAN": {"lowest_site": {"film's_bonds_changed": {"broken": {"Si–N": 1, "N–H": 2}, "made": {"Si–H": 1}}, "neighbours_Å": "H 1.83, N 2.20, N 2.22, N 2.40, N 2.42, N 2.50, N 2.55", "guest's_Bader_charge_e": 2.36, "cell's_moment_μB": 0, "lowest_empty_level": {"over_the_film's_valence_edge_eV": 2.95, "share_on_the_guest": 0.56}, "film's_strain_energy_eV": 9.94, "atoms_within_3.6_Å_of_the_guest_xyz": "H -0.17 -0.29 -1.79; N 1.77 -1.27 -0.29; N -2.09 0.71 -0.20; N -0.32 -2.18 0.95; N -0.05 1.80 1.63; N 1.99 1.51 -0.05; N -0.22 2.25 -1.18; Si 0.71 2.66 0.28; Si 0.94 -2.71 -0.22; Si -1.93 2.33 -0.65; N 1.19 -0.60 2.80; Si -0.18 -1.63 2.63; N -1.58 -0.56 2.73; Si 0.94 1.11 2.98; H 0.13 -3.00 -1.42; H -1.37 -1.41 -2.70; H 1.97 0.73 -2.61; Si 2.94 1.13 -1.59"}, "highest_top": {"distance_from_the_lowest_site_Å": 7.4, "film's_bonds_changed_since_then": {"broken": {"Si–H": 1}, "made": {"N–H": 1}}, "neighbours_Å": "H 1.87, H 1.93, N 2.13, N 2.19, N 2.29, N 2.54, H 2.64", "guest's_Bader_charge_e": 2.18, "cell's_moment_μB": 0, "lowest_empty_level": {"over_the_film's_valence_edge_eV": 1.98, "share_on_the_guest": 0.4}, "film's_strain_energy_eV": 11.52, "atoms_within_3.6_Å_of_the_guest_xyz": "H -0.80 -0.44 1.63; H 1.89 -0.12 0.35; N 1.77 1.18 -0.19; N -1.93 -0.33 -0.97; N -1.24 1.82 0.64; N 0.97 0.80 2.21; H 0.90 -2.48 -0.13; H -2.23 -0.98 1.02; Si -2.30 1.33 -0.83; Si -0.81 1.12 2.45; Si 1.82 -0.72 2.10; Si 1.99 1.95 1.42; Si 2.83 0.94 -1.58; N -1.52 2.22 -2.15; N -0.72 -0.12 -3.43; Si -2.38 -1.74 -1.90; N -0.96 -2.76 -2.10"}, "hops": [{"top_eV": 4.45, "neighbours_at_the_top_Å": "N 2.04, N 2.13, N 2.37, Si 2.47, N 2.56, N 2.80, N 2.87", "next_site_eV": 3.03, "neighbours_there_Å": "N 1.99, N 2.19, N 2.23, N 2.33, Si 2.58, N 2.79, N 2.92", "guest_moves_Å": 6.1, "film's_largest_move_Å": 2.7, "lesser_sites_passed": 6}, {"top_eV": 3.66, "neighbours_at_the_top_Å": "N 2.21, N 2.25, N 2.37, N 2.38, N 2.46, N 2.48, N 2.76", "next_site_eV": 1.75, "neighbours_there_Å": "H 1.87, N 2.04, N 2.19, N 2.28, N 2.42, N 2.43, N 2.76", "guest_moves_Å": 0.9, "film's_largest_move_Å": 1.2, "lesser_sites_passed": 2}, {"top_eV": 3.27, "neighbours_at_the_top_Å": "H 1.84, N 2.08, N 2.24, N 2.31, N 2.46", "next_site_eV": 2.11, "neighbours_there_Å": "H 1.87, N 2.08, H 2.16, N 2.21, N 2.37, N 2.43", "guest_moves_Å": 2.5, "film's_largest_move_Å": 2.9, "lesser_sites_passed": 1}, {"top_eV": 4.58, "neighbours_at_the_top_Å": "H 1.87, H 1.93, N 2.13, N 2.19, N 2.29, N 2.54, H 2.64", "next_site_eV": 2.48, "neighbours_there_Å": "N 1.97, N 2.20, N 2.37, H 2.47, N 2.47, H 2.49, Si 2.60", "guest_moves_Å": 0.6, "film's_largest_move_Å": 4.1, "lesser_sites_passed": 2}, {"top_eV": 4.38, "neighbours_at_the_top_Å": "H 1.93, N 2.05, H 2.17, H 2.23, N 2.78", "next_site_eV": 2.02, "neighbours_there_Å": "N 1.99, N 2.04, H 2.04, N 2.26, H 2.45, N 2.53", "guest_moves_Å": 2.5, "film's_largest_move_Å": 1.8, "lesser_sites_passed": 1}, {"top_eV": 4.42, "neighbours_at_the_top_Å": "H 1.78, N 2.00, N 2.06", "next_site_eV": 4.09, "neighbours_there_Å": "H 1.85, N 2.04, N 2.05, H 2.23, N 2.60", "guest_moves_Å": 2.2, "film's_largest_move_Å": 3.8}], "film's_bonds_changed_at_the_end": {"broken": {"Si–N": 1, "N–H": 1}, "made": {"Si–N": 1, "N–H": 1}}, "lasting_change_in_the_film_eV": 1.68}}, "cell 2": {"search": "7 paths that a learned potential proposed, 451 pulls (199 of them drawing together atoms of the film that had lost a bond) and 21 bands met 346 sites and 60 converged saddles, in 26,247 force calls, of which the last 7,633 gained little or nothing.", "barrier_eV": {"r²SCAN": 4.53, "r²SCAN+rVV10": 4.52, "PBEsol": 4.05, "HSE06": 4.59, "DD-PBE0": 4.65}, "r²SCAN": {"lowest_site": {"film's_bonds_changed": {"broken": {"Si–N": 1, "N–H": 2}, "made": {"Si–H": 2}}, "neighbours_Å": "H 1.84, N 2.12, N 2.24, N 2.25, N 2.43, N 2.55, N 2.88, N 2.93", "guest's_Bader_charge_e": 2.39, "cell's_moment_μB": 0, "lowest_empty_level": {"over_the_film's_valence_edge_eV": 3.33, "share_on_the_guest": 0.63}, "film's_strain_energy_eV": 11.88, "atoms_within_3.6_Å_of_the_guest_xyz": "H -0.30 -1.39 -1.16; N 1.05 0.45 1.79; N 0.97 0.57 -1.93; N 0.50 2.19 0.00; N 1.86 -1.54 -0.29; N -2.28 -1.08 0.39; H 2.54 -0.87 -0.63; N -2.37 1.42 0.81; N -2.34 0.26 -1.75; Si 1.20 2.14 1.64; Si 0.96 -2.30 -1.70; Si 1.26 2.22 -1.70; Si -2.75 1.69 -0.89; Si -2.85 -1.32 -1.26; N -1.01 -2.21 2.39; Si -3.05 0.02 1.56; Si 1.98 -0.56 2.83; H -2.16 0.42 -2.74; Si 0.67 -0.13 -3.48; Si -0.66 3.49 0.02"}, "highest_top": {"distance_from_the_lowest_site_Å": 5.0, "film's_bonds_changed_since_then": {"broken": {"Si–N": 1}, "made": {"Si–N": 1}}, "neighbours_Å": "H 1.76, N 2.21, N 2.28, N 2.32, N 2.37, H 2.60", "guest's_Bader_charge_e": 2.23, "cell's_moment_μB": 0, "lowest_empty_level": {"over_the_film's_valence_edge_eV": 2.29, "share_on_the_guest": 0.65}, "film's_strain_energy_eV": 12.63, "atoms_within_3.6_Å_of_the_guest_xyz": "H 0.52 -1.58 -0.56; N -1.57 -1.55 0.19; N 1.09 1.50 1.32; N -0.95 0.15 2.12; N 1.17 -1.15 1.70; H -0.24 1.47 -2.14; H -1.03 -2.31 0.66; N 1.43 -0.37 -2.39; Si 2.23 0.17 1.75; H 1.55 -2.01 1.31; Si -2.35 -0.77 1.59; Si -0.38 1.78 2.38; Si 1.93 -1.79 -1.53; N 3.06 -0.08 0.33; H 2.01 -2.44 -0.15; Si 0.01 -1.16 3.03; N -3.13 0.62 0.93; Si 0.80 0.99 -3.18; Si -2.53 -2.26 -1.09"}, "hops": [{"top_eV": 1.68, "neighbours_at_the_top_Å": "H 1.85, N 2.17, N 2.18, N 2.23, N 2.25", "next_site_eV": 0.23, "neighbours_there_Å": "H 1.93, N 1.94, N 2.25, N 2.32, N 2.40, N 2.67, N 2.93", "guest_moves_Å": 0.1, "film's_largest_move_Å": 3.3}, {"top_eV": 3.91, "neighbours_at_the_top_Å": "N 1.81, H 2.12, N 2.28, N 2.31, N 2.58", "next_site_eV": 2.33, "neighbours_there_Å": "N 1.84, N 2.41, N 2.41, H 2.41, N 2.47, N 2.62", "guest_moves_Å": 4.2, "film's_largest_move_Å": 2.5, "lesser_sites_passed": 2}, {"top_eV": 4.53, "top_is": "the highest point of a pull or a band, as no saddle converged", "neighbours_at_the_top_Å": "H 1.76, N 2.21, N 2.28, N 2.32, N 2.37, H 2.60", "next_site_eV": 1.67, "neighbours_there_Å": "H 1.83, H 2.10, N 2.18, N 2.29, N 2.29, N 2.48, N 2.69, N 2.98", "guest_moves_Å": 1.2, "film's_largest_move_Å": 5.0, "lesser_sites_passed": 2}, {"top_eV": 3.35, "neighbours_at_the_top_Å": "H 1.82, H 2.11, N 2.17, N 2.29, N 2.29, H 2.52, N 2.56, N 2.71, N 2.98", "next_site_eV": 2.16, "neighbours_there_Å": "H 1.83, H 2.10, N 2.23, N 2.24, N 2.27, N 2.31, N 2.71, N 3.00", "guest_moves_Å": 0.3, "film's_largest_move_Å": 1.6}, {"top_eV": 4.14, "neighbours_at_the_top_Å": "H 1.88, H 1.96, N 2.15, N 2.21, N 2.22, N 2.26, N 2.92", "next_site_eV": 2.03, "neighbours_there_Å": "H 1.85, N 1.95, H 2.03, N 2.23, N 2.29, N 2.36", "guest_moves_Å": 2.9, "film's_largest_move_Å": 3.5, "lesser_sites_passed": 4}, {"top_eV": 4.36, "neighbours_at_the_top_Å": "H 1.78, H 1.87, H 2.18, N 2.24, Si 2.59, N 2.77, N 2.92", "next_site_eV": 3.11, "neighbours_there_Å": "H 1.80, H 1.90, H 2.15, H 2.21, N 2.36, N 2.51, N 2.67, Si 2.79", "guest_moves_Å": 4.2, "film's_largest_move_Å": 2.9, "lesser_sites_passed": 1}], "film's_bonds_changed_at_the_end": {"broken": {"Si–H": 3}, "made": {"Si–N": 1, "N–H": 1}}, "lasting_change_in_the_film_eV": -0.45}}, "cell 3": {"search": "8 paths that a learned potential proposed, 247 pulls (88 of them drawing together atoms of the film that had lost a bond) and 9 bands met 235 sites and 42 converged saddles, in 16,957 force calls, of which the last 8,417 gained little or nothing.", "barrier_eV": {"r²SCAN+rVV10": 6.81, "PBEsol": 6.47, "HSE06": 6.66, "DD-PBE0": 6.67}, "r²SCAN": {"lowest_site": {"film's_bonds_changed": {"broken": {"Si–N": 3, "N–H": 2}, "made": {"Si–N": 3, "Si–H": 1}}, "neighbours_Å": "H 1.85, N 2.08, H 2.15, N 2.28, N 2.47, N 2.49, N 2.51, N 2.62", "guest's_Bader_charge_e": 2.3, "cell's_moment_μB": 0, "lowest_empty_level": {"over_the_film's_valence_edge_eV": 3.38, "share_on_the_guest": 0.52}, "film's_strain_energy_eV": 9.4, "atoms_within_3.6_Å_of_the_guest_xyz": "H 1.10 0.71 -1.31; N 0.68 1.75 0.88; H -1.35 -0.07 -1.67; N 1.92 -0.74 0.98; N 1.30 -1.50 -1.46; N -1.34 2.01 -0.61; N -0.39 -1.43 2.02; N -2.21 0.36 1.37; Si 0.03 2.92 -0.15; Si 2.64 -1.49 -0.31; N -2.30 -2.07 0.02; H 0.94 -2.43 -1.68; Si 1.38 -1.57 2.33; Si -1.32 -0.12 2.84; Si 1.34 -0.38 -2.82; H 0.14 0.34 -3.14; Si -2.33 2.02 0.86; Si -1.71 1.24 -2.48; Si -1.20 -2.79 1.28; Si -3.33 -0.84 0.75; Si 2.05 2.32 1.69; N -0.22 1.09 3.38; N 1.17 3.07 -1.38"}, "highest_top": {"distance_from_the_lowest_site_Å": 5.7, "film's_bonds_changed_since_then": {"broken": {"Si–H": 2}, "made": {"Si–H": 2, "Si–N": 1}}, "neighbours_Å": "H 1.84, H 1.84, H 2.05, N 2.08, N 2.12, N 2.38, N 2.73", "guest's_Bader_charge_e": 2.25, "cell's_moment_μB": 0, "lowest_empty_level": {"over_the_film's_valence_edge_eV": 2.16, "share_on_the_guest": 0.57}, "film's_strain_energy_eV": 13.21, "atoms_within_3.6_Å_of_the_guest_xyz": "H 1.35 1.23 0.22; H -0.98 1.43 0.63; H 1.09 -1.74 0.10; N -0.19 0.82 -1.90; N 1.01 -1.50 1.11; H -0.11 1.76 -1.47; N -0.61 -2.22 -0.61; N -2.58 -0.44 -0.76; Si -0.32 -2.71 1.09; Si -1.95 0.44 -2.19; H 0.86 1.13 2.93; Si 2.72 -1.83 0.69; Si -2.34 -2.25 -0.93; N 2.22 -2.33 -1.07; H -0.47 3.38 -0.06; H -2.47 1.67 1.75; Si 0.60 -2.95 -1.77; Si 1.19 1.05 -3.16; N -1.42 -2.19 2.40"}, "hops": [{"top_eV": 2.05, "top_is": "the highest point of a pull or a band, as no saddle converged", "neighbours_at_the_top_Å": "H 1.77, H 1.81, N 2.05, N 2.22, N 2.44, N 2.54", "next_site_eV": 0.22, "neighbours_there_Å": "H 1.87, N 2.05, H 2.06, N 2.33, N 2.47, N 2.48, N 2.50, N 2.58", "guest_moves_Å": 0.2, "film's_largest_move_Å": 1.6, "lesser_sites_passed": 3}, {"top_is": "the highest point of a pull or a band, as no saddle converged", "neighbours_at_the_top_Å": "H 1.84, H 1.84, H 2.05, N 2.08, N 2.12, N 2.38, N 2.73", "next_site_eV": 2.42, "neighbours_there_Å": "H 1.79, H 1.84, N 2.34, N 2.35, N 2.46, N 2.53, H 2.55, N 2.67, N 2.71", "guest_moves_Å": 5.3, "film's_largest_move_Å": 3.0, "lesser_sites_passed": 3}, {"top_eV": 6.47, "top_is": "the highest point of a pull or a band, as no saddle converged", "neighbours_at_the_top_Å": "H 1.88, N 2.19, N 2.25, N 2.25, N 2.33, N 2.58, N 3.00, N 3.01", "next_site_eV": 2.68, "neighbours_there_Å": "H 1.89, N 2.10, H 2.32, N 2.32, N 2.36, N 2.54, Si 2.61", "guest_moves_Å": 2.7, "film's_largest_move_Å": 2.6, "lesser_sites_passed": 3}, {"top_eV": 5.57, "top_is": "the highest point of a pull or a band, as no saddle converged", "neighbours_at_the_top_Å": "H 1.83, N 1.99, N 2.40, N 2.54, N 2.71", "next_site_eV": 2.86, "neighbours_there_Å": "H 1.94, N 2.12, N 2.26, N 2.33, N 2.35, N 2.41, H 2.46, Si 2.69", "guest_moves_Å": 0.3, "film's_largest_move_Å": 3.9, "lesser_sites_passed": 1}, {"top_eV": 5.31, "top_is": "the highest point of a pull or a band, as no saddle converged", "neighbours_at_the_top_Å": "N 1.88, N 2.07, N 2.30, N 2.34, Si 2.58", "next_site_eV": 3.45, "neighbours_there_Å": "H 2.06, N 2.08, N 2.10, N 2.30, N 2.37, N 2.42", "guest_moves_Å": 0.5, "film's_largest_move_Å": 2.7, "lesser_sites_passed": 1}, {"top_eV": 5.33, "neighbours_at_the_top_Å": "N 1.97, N 2.03, N 2.04, N 2.23, N 2.95", "next_site_eV": 3.19, "neighbours_there_Å": "N 2.01, N 2.14, N 2.19, N 2.41, N 2.54, N 2.57", "guest_moves_Å": 4.2, "film's_largest_move_Å": 2.0, "lesser_sites_passed": 6}], "film's_bonds_changed_at_the_end": {"broken": {"Si–H": 2, "Si–N": 3}, "made": {"Si–H": 2, "Si–Si": 1, "Si–N": 2, "N–H": 1}}, "lasting_change_in_the_film_eV": 4.59}}, "cell 4": {"search": "7 paths that a learned potential proposed, 691 pulls (282 of them drawing together atoms of the film that had lost a bond) and 17 bands met 393 sites and 59 converged saddles, in 31,220 force calls, of which the last 8,243 gained little or nothing.", "barrier_eV": {"r²SCAN": 4.95, "r²SCAN+rVV10": 4.84, "PBEsol": 4.38, "HSE06": 4.96, "DD-PBE0": 5.04}, "r²SCAN": {"lowest_site": {"film's_bonds_changed": {"broken": {"Si–N": 1, "N–H": 2}, "made": {"Si–H": 1, "Si–N": 1}}, "neighbours_Å": "H 1.82, N 2.07, N 2.15, N 2.35, N 2.45, N 2.77", "guest's_Bader_charge_e": 2.35, "cell's_moment_μB": 0, "lowest_empty_level": {"over_the_film's_valence_edge_eV": 3.37, "share_on_the_guest": 0.57}, "film's_strain_energy_eV": 11.11, "atoms_within_3.6_Å_of_the_guest_xyz": "H 0.68 0.84 -1.47; N -1.01 -1.39 -1.16; N 0.93 0.24 1.92; N -2.12 0.34 0.94; N -0.36 2.29 0.81; H 2.49 -0.93 0.54; N -2.03 1.31 -1.35; N 2.33 -1.55 -0.27; H -2.83 -0.17 0.40; Si -2.31 -0.38 -1.72; Si 0.03 1.66 2.40; Si -2.06 2.12 0.31; H 0.55 0.05 -2.93; H 2.05 2.04 -1.08; H 2.84 0.44 -1.80"}, "highest_top": {"distance_from_the_lowest_site_Å": 8.6, "film's_bonds_changed_since_then": {"broken": {"Si–H": 3, "Si–N": 1}, "made": {"N–H": 2}}, "neighbours_Å": "H 1.84, H 1.84, N 2.25, N 2.47, N 2.56", "guest's_Bader_charge_e": 2.19, "cell's_moment_μB": 0, "highest_filled_level": {"over_the_film's_valence_edge_eV": 1.3, "share_on_the_guest": 0.06}, "lowest_empty_level": {"over_the_film's_valence_edge_eV": 2.71, "share_on_the_guest": 0.61}, "film's_strain_energy_eV": 11.21, "atoms_within_3.6_Å_of_the_guest_xyz": "H -1.11 -0.94 1.12; H 0.41 0.83 1.59; N 2.16 -0.57 0.20; N -0.29 1.24 -2.11; N -2.01 1.35 0.83; H 1.29 2.21 0.75; H 0.06 2.11 -1.70; H -2.42 0.49 1.18; H 0.28 -2.86 -0.55; N 1.42 -1.25 -2.44; Si 1.11 0.42 -2.87; H -0.06 -1.85 2.51; Si 2.40 -1.73 -1.04; N -0.73 -3.00 -0.55; N 1.20 2.95 0.04; N 0.94 -1.85 2.73; Si -1.26 -2.38 -2.16"}, "hops": [{"top_eV": 3.05, "top_is": "the highest point of a pull or a band, as no saddle converged", "neighbours_at_the_top_Å": "H 1.75, N 2.13, H 2.18, N 2.33, N 2.48, H 2.55, N 2.91", "next_site_eV": 0.38, "neighbours_there_Å": "H 1.79, N 2.13, N 2.13, N 2.34, N 2.51, N 2.78, N 2.91", "guest_moves_Å": 0.1, "film's_largest_move_Å": 3.6}, {"top_eV": 3.66, "top_is": "the highest point of a pull or a band, as no saddle converged", "neighbours_at_the_top_Å": "N 2.05, N 2.44, H 2.47, N 2.56, N 2.66, N 2.77", "next_site_eV": 1.27, "neighbours_there_Å": "H 1.83, H 1.88, N 2.13, H 2.16, N 2.48, N 2.61, Si 2.79", "guest_moves_Å": 1.8, "film's_largest_move_Å": 1.7, "lesser_sites_passed": 2}, {"top_eV": 4.08, "neighbours_at_the_top_Å": "H 2.03, H 2.06, N 2.11, H 2.18, N 2.51, N 2.73", "next_site_eV": 3.27, "neighbours_there_Å": "H 1.86, H 1.99, N 2.35, N 2.42, Si 2.48, N 2.51", "guest_moves_Å": 2.8, "film's_largest_move_Å": 2.9, "lesser_sites_passed": 2}, {"top_eV": 4.43, "neighbours_at_the_top_Å": "H 1.86, N 2.35, H 2.50, Si 2.54", "next_site_eV": 3.56, "neighbours_there_Å": "H 1.87, H 2.11, H 2.37, N 2.47, Si 2.58, N 2.65, N 2.69, N 2.90", "guest_moves_Å": 2.5, "film's_largest_move_Å": 3.3, "lesser_sites_passed": 1}, {"top_eV": 4.83, "neighbours_at_the_top_Å": "H 1.81, H 1.89, N 2.58, N 2.59, N 2.59, N 2.60", "next_site_eV": 3.4, "neighbours_there_Å": "H 1.84, H 2.04, N 2.38, N 2.48, N 2.50, N 2.60, Si 2.66", "guest_moves_Å": 0.4, "film's_largest_move_Å": 3.2}, {"top_eV": 4.95, "neighbours_at_the_top_Å": "H 1.84, H 1.84, N 2.25, N 2.47, N 2.56", "next_site_eV": 3.58, "neighbours_there_Å": "H 1.86, N 2.11, N 2.56, N 2.59, N 2.64, Si 2.78", "guest_moves_Å": 4.4, "film's_largest_move_Å": 4.0, "lesser_sites_passed": 8}], "film's_bonds_changed_at_the_end": {"broken": {"Si–H": 2, "Si–N": 1}, "made": {"N–H": 2}}, "lasting_change_in_the_film_eV": -3.92}}}, "doubts": ["Some of these results are doubtful; see the notes after them."], "notes_on_the_results": {"doubts": ["In cell 1 the guest leaves the film damaged, so a lower way probably exists, which may be a collective one.", "In the single step over the highest top in cell 1, one of the film's atoms moves 2.6 Å, and the guest only 0.2 Å. That may be what frees the guest, or a lower chain may avoid it.", "The highest top in cell 2 is the highest point of a pull or a band, as no saddle converged, so it's rough.", "In cell 2 the guest leaves the film damaged, so a lower way probably exists, which may be a collective one.", "In the single step over the highest top in cell 2, one of the film's atoms moves 3.3 Å, and the guest only 0.2 Å. That may be what frees the guest, or a lower chain may avoid it.", "The highest top in cell 3 is the highest point of a pull or a band, as no saddle converged, so it's rough.", "In cell 3 the guest leaves the film damaged, so a lower way probably exists, which may be a collective one.", "At the lowest site in cell 4, the guest binds to or undoes a flaw of the cell's own (N with 2 bonds, N with 4 bonds), which may hold some of the charge, and may be rarer in a real film."]}, "run_times": ["further relaxations at one charge, in r²SCAN at the searches' cutoff, in our DFT code, 4 runs (133 atoms): 77 to 114 s each on one H100.", "a stretch of the search for hops, in r²SCAN at the searches' cutoff, in our DFT code, 8 runs (133 atoms): 314 to 2,714 s each on one H100.", "searches for saddles and their ends with a learned potential, and not DFT, 8 runs (133 atoms): 868 to 1,131 s each on one shared H100.", "saddles from proposed paths, in r²SCAN at the searches' cutoff, in our DFT code, 4 runs (133 atoms): 182 to 298 s each on one H100.", "single points in r²SCAN, with the search for lower states, in our DFT code, 16 runs (132 to 133 atoms): 201 to 1,151 s each on 8 vCPUs (AMD EPYC 9755).", "single points in r²SCAN, then r²SCAN+rVV10, then PBEsol, with the search for lower states, in our DFT code, 11 runs (133 atoms): 133 to 706 s each on 8 vCPUs (AMD EPYC 9755).", "single points in HSE06, then DD-PBE0, with the search for lower states, in our DFT code, 11 runs (133 atoms): 25 to 74 s each on one H100.", "relaxations of the film with the guest taken out, in r²SCAN at the searches' cutoff, in our DFT code, 4 runs (132 atoms): 367 to 686 s each on 4 vCPUs (AMD EPYC 9755).", "bands that could complete a lower chain, in r²SCAN at the searches' cutoff, in our DFT code, 2 runs (133 atoms): 61 to 116 s each on one H100."]}